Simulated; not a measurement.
{"formula": "Y5PtTe4", "space_group": "I4/mmm", "property": "electric field gradients and quadrupole couplings", "method": {"name": "r²SCAN+rVV10", "program": "dft", "known_error": "These runs use's own PAW data, which differ from the ground state's."}, "notes": ["The gradients are for atoms at rest. Vzz is the tensor's principal value of largest size. A site's number counts its element's sites in the structure's order.", "Spin–orbit coupling is left out, which can move the gradients at and beside Pt and Te. In our tests it moved some heavy elements' by next to nothing, and Bi's in Bi₂Se₃ by over half.", "We haven't compared a gradient at Pt with measurement, so the known error doesn't cover it."], "values": {"sites": {"Y1": {"Vzz_1e21_V_per_m2": 10.2, "asymmetry": 0.0}, "Y2": {"Vzz_1e21_V_per_m2": 1.41, "asymmetry": 0.0}, "Y3": {"Vzz_1e21_V_per_m2": 1.2, "asymmetry": 0.0}, "Pt": {"Vzz_1e21_V_per_m2": 41.5, "asymmetry": 0.0, "Vzz_axis": "along c (towards a neighbouring Y)"}, "Te1": {"Vzz_1e21_V_per_m2": 2.4, "asymmetry": 0.0}, "Te2": {"Vzz_1e21_V_per_m2": 4.58, "asymmetry": 0.0}}}, "structure": {"cell": {"a": 4.252, "c": 30.949}, "sites": [["Y", "2a", 0, 0, 0], ["Y", "4e", 0, 0, 0.2096], ["Y", "4e", 0, 0, 0.4138], ["Pt", "2b", 0, 0, 0.5], ["Te", "4e", 0, 0, 0.1051], ["Te", "4e", 0, 0, 0.3092]], "relaxed_in": "r²SCAN+rVV10", "starting_structure": "a calculated one from the Alexandria database"}, "ground_state": {"method": "r²SCAN+rVV10", "program": "dft", "energy_above_hull_meV_per_atom": 85, "magnetic_order": "none"}, "notes_on_the_results": {"notes": ["By Löwdin's projections in the DFT code, Pt's d orbitals hold 9.01 electrons, and dxy + dx²−y² − (dxz + dyz)/2 − dz² is +0.15, with z along the axis of Vzz. These counts move charge from anions to cations, so they compare only between sites with like neighbours, and to about 0.03 electron. A positive imbalance makes Vzz more positive, but uneven p orbitals, which aren't counted, often outweigh it.", "The gradient at Pt is what is left of large parts that cancel.", "At Y1, Y2, Y3, Te1 and Te2, a coarser mesh of k-points may change the gradient by up to a quarter, or by 0.04 × 10²¹ V/m² where it is small."]}, "run_times": {"this_property": ["r²SCAN+rVV10 single point with electric field gradients (10 atoms, 1,600 k-points): 3.0 min on 4 vCPUs (Intel Xeon).", "r²SCAN+rVV10 single point with electric field gradients on a coarser k-mesh as a check (10 atoms, 675 k-points): 95 s on 4 vCPUs (Intel Xeon).", "r²SCAN+rVV10 single point (10 atoms, 324 k-points): 39 s on 4 vCPUs (AMD EPYC).", "Together these used 21 vCPU-minutes."]}}